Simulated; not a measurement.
{"formula": "GdYO2", "space_group": "P6_3/mmc", "property": "band gap", "method": {"name": "HSE06, without phonons or spin–orbit coupling", "program": "dft", "known_error": "In our tests HSE06 left no gap in two magnets that are measured to have one of about 1 eV or more."}, "notes": ["The calculation keeps the crystal's symmetry, so it could miss a gap that needs orbitals or charges to order, or atoms to pair.", "The remaining notes are on the crystal's structure and ground state.", "Without a U, r²SCAN can turn an insulating oxide or halide with moments into a metal.", "r²SCAN can choose the wrong magnetic order in a metal."], "structure": {"cell": {"a": 3.594, "c": 13.1}, "sites": [["Gd", "2c", "1/3", "2/3", 0.25], ["Y", "2a", 0, 0, 0], ["O", "4f", "1/3", "2/3", 0.0794]], "relaxed_in": "r²SCAN", "starting_structure": "a calculated one from the Materials Project"}, "values": {"band_gap_eV": 0.0}, "ground_state": {"method": "r²SCAN", "program": "dft", "energy_above_hull_meV_per_atom": 98, "band_gap_eV": 0.0, "magnetic_order": "antiferromagnetic"}, "notes_on_the_results": {"notes": ["The valence and conduction bands overlap, by at least 0.05 eV."]}, "run_times": {"this_property": ["HSE06 single point with band energies (16 atoms, 64 k-points, bands at 8 k-points, spin-polarised): 4.0 min on 16 vCPUs (AMD EPYC).", "HSE06 single point with band energies (16 atoms, 64 k-points, bands at 8 k-points, spin-polarised): 91 s on 32 vCPUs (AMD EPYC).", "PBEsol+U single point, 2 runs (16 atoms, 15 k-points, spin-polarised): 10 to 11 s each on 4 vCPUs (AMD EPYC).", "PBEsol+U search for the lowest filling of the orbitals (16 atoms, 15 k-points, spin-polarised, light settings): 23 s on 4 vCPUs (AMD EPYC).", "Together these used 1.9 vCPU-hours."]}}